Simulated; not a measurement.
{"what": "The passage of one Ar atom from the gas through monolayer 1H-WS₂ with no defect.", "series": ["Gases through monolayer 1H-WS₂ with no defect (the gas changes)", "Ar through openings in monolayer 1H-WS₂ (the opening changes)", "Ar through sheets with no defect (the sheet changes)"], "method": "Plane-wave PAW DFT in VASP 6.6.1, with Gaussian smearing of 0.01 eV, and a correction of the energy for the cell's dipole. Structures, and every value that names no other method, are from r²SCAN+rVV10 on Γ alone, at its own lattice constant. Structures, paths and vibrations are on quicker settings (450 eV, coarser grids and softer datasets), and the values under energies are single points at 500 eV. At each minimum and top the next lower total moment was tried too. So was the next higher, if the free guest and the empty sheet have that much, if moments were opposed, or if the gap for turning a spin was under 1.2 eV. Where a low-lying state had two or more unpaired electrons on separate atoms, one start with those opposed was tried as well. The values of HSE06+D3(BJ), rev-vdW-DF2, RPBE+D3(0) are single points at those structures, from r²SCAN+rVV10's lowest spin state and any of another total within 0.4 eV, and not their own minima or saddles. D3 is added by the library dftd3, with no three-body term. Each value under energies includes the change that r²SCAN+rVV10 gave on a shifted 2×2 k-mesh. The periodic cell is neutral, with one guest, and the sheet free-standing, with no substrate or field. Spin is collinear, with no spin–orbit coupling. Energies are static, with no zero-point or thermal terms, except where they say so.", "search": "The learned potential PET-MAD-S 1.6 proposed the structures. It relaxed the gas from 36 random places and turns within the sheet, each at a fixed height and within 2.0 Å of the cell's middle, and from ten above it. From 5 of the lowest of those in which the gas and the sheet stayed whole, it pulled the gas out to both sides, which gave 5 whole ways through. r²SCAN+rVV10 followed the lowest from end to end, by our own optimiser: each image was relaxed across the path, with a spring to its proposed place, and the saddles of any highest humps were then converged with no spring. A saddle's order was tested only in the gas's own vibrations. Minima were relaxed in r²SCAN+rVV10 with every atom free and the cell fixed. No way was tried on which the gas comes out in pieces or changes atoms with the sheet, and reactions weren't searched for, so a lower route or minimum may exist.", "lab_check": "This kind missed four of its five marks against measurements, in r²SCAN+rVV10, one of them only for want of two rates. The barriers out of bilayer silica's cage for Ar, Kr and Xe are 1% under, 11% over and 22% over those that we infer from release temperatures on Ru (Zhong et al., Adv. Funct. Mater. 29, 1806583), so their rise from Ar to Xe is 57% too steep. Ten wells on graphene are 19% deeper in all than values scaled from graphite's, and neon's twice as deep. Three wells' heights are within 4%. Of twelve measured limits on rates through perfect sheets, ten are met, and for two we have no rate. We found no measured barrier for a known vacancy, boundary or hole, so those are unchecked.", "known_errors": "The search can miss a lower path or minimum. Eight random cases were searched again, harder and from another seed: seven gave the same within 2 meV, and one a top 16% higher. In cells 1.8 times as large, three cases on graphene and h-BN had tops and wells within 7%. The other functionals are at the main one's lattice constant, so part of their spread is strain. In graphene and h-BN, RPBE gains about 0.8 eV for each Å by which the sheet's bonds lengthen in all, which can be most of a low barrier, and rev-vdW-DF2 a third of that. On the chalcogenides that turns the relaxations' noise into up to 0.01 eV, or all of helium's well. ", "definitions": "Energies count from the free, relaxed gas and the empty sheet, unless they say otherwise. The path runs from above the sheet to below it. A height is that of the gas's centre of mass over the sheet's middle plane, as that lies about the opening. A well is a minimum in which the gas is whole, and none of its atoms lies within 1.2 times their covalent radii's sum of one of the sheet's. A minimum that fails that test counts as bonded, but for a noble gas's. The energy that is simply called the well's is that of the lowest before the path's first hump, or where the faces are alike, of any deeper one after its last, whose mirror image would come first. One within the opening is any between the first and last humps, and can lie outside the sheet. The contacts are the shortest, and the tightest for the atoms' covalent radii, and needn't be whole shells. An element's widening is the mean move, away from the gas and within the sheet's plane, of its atom that is nearest to the gas and any up to 0.3 Å further.", "empty_sheet": {"cell": "W27S54", "lattice_constant_A": 3.175, "faces_are_alike": true, "widest_straight_channel_radius_to_the_nuclei_A": 1.83, "cell_moment_muB": 0, "gap_between_the_cells_levels_at_Γ_eV": {"r²SCAN+rVV10": 1.95, "HSE06+D3(BJ)": 2.32}}, "free_gas": {"moment_muB": 0}, "energies": {"top_over_the_free_gas_eV": {"r²SCAN+rVV10": 14.49, "HSE06+D3(BJ)": 14.58, "rev-vdW-DF2": 13.83, "RPBE+D3(0)": 14.66}, "well_over_the_free_gas_eV": {"r²SCAN+rVV10": -0.093, "HSE06+D3(BJ)": -0.127, "rev-vdW-DF2": -0.098, "RPBE+D3(0)": -0.109}, "top_over_the_well_eV": {"r²SCAN+rVV10": 14.58, "HSE06+D3(BJ)": 14.71, "rev-vdW-DF2": 13.93, "RPBE+D3(0)": 14.77}}, "agreement": {"top_over_the_free_gas": "The 4 functionals span 0.83 eV (6% of r²SCAN+rVV10's value), and agree on the sign.", "well_over_the_free_gas": "The 4 functionals span 0.034 eV (37% of r²SCAN+rVV10's value), and agree on the sign."}, "the_gas's_vibrations_per_cm": {"about": "Harmonic, with the sheet held still, and negative where imaginary. Those under about 100 are within the noise.", "at_the_top": [486, 487], "along_the_path": 228}, "what_zero_point_energy_would_add_to_the_top_eV": 0.06, "rates": {"about": "Passages a second through one opening, from the gas at 1 bar, by harmonic transition-state theory with no tunnelling: the prefactor times exp(−top/kT). The prefactor has the ideal gas's free energy, and its vibrations and zero-point energy, free and at the top, with the sheet held still and soft or imaginary modes taken as at least 50 cm⁻¹. It counts one saddle, however many alike there are, and assumes that the opening is empty, so it's rough, by a factor of ten or more. A method whose rate would exceed that at which the gas arrives at the channel is left out.", "at_25_C": {"the_gas's_entropy_J_per_mol_K": 155, "log10_of_arrivals_per_s": 8.4, "log10_of_the_prefactor_per_s": 4.9, "log10_of_the_rate_per_s": {"r²SCAN+rVV10": -240.1, "HSE06+D3(BJ)": -241.6, "rev-vdW-DF2": -228.9, "RPBE+D3(0)": -242.9}, "spread_in_decades": 14.0}, "at_400_C": {"the_gas's_entropy_J_per_mol_K": 172, "log10_of_arrivals_per_s": 8.2, "log10_of_the_prefactor_per_s": 5.2, "log10_of_the_rate_per_s": {"r²SCAN+rVV10": -103.3, "HSE06+D3(BJ)": -104.0, "rev-vdW-DF2": -98.4, "RPBE+D3(0)": -104.6}, "spread_in_decades": 6.2}}, "well_before_the_top": {"height_A": 4.82, "closest_contacts_A": ["Ar to S 3.72", "Ar to S 3.75", "Ar to S 3.76"], "bader_charge_e": -0.01, "largest_move_of_a_sheet_atom_A": 0.0, "cell_moment_muB": 0, "gap_between_the_cells_levels_at_Γ_eV": {"r²SCAN+rVV10": 1.95, "HSE06+D3(BJ)": 2.32}}, "top_of_the_path": {"height_A": 0.0, "closest_contacts_A": ["Ar to W 2.24", "Ar to W 2.24", "Ar to W 2.24"], "bader_charge_e": -0.17, "widening_A": {"W": 0.41}, "largest_move_of_a_sheet_atom_A": 0.41, "cell_moment_muB": 0, "gap_between_the_cells_levels_at_Γ_eV": {"r²SCAN+rVV10": 0.74, "HSE06+D3(BJ)": 1.05}, "energy_of_deforming_the_sheet_alone_eV": 5.6}, "path": {"about": "In r²SCAN+rVV10 on the quicker settings and the coarser mesh, with the smearing's entropy. Here energies count from the first image, in which the gas is already near the sheet, at about -0.07 eV from the free gas. The images include the saddles that were climbed. The others are only roughly relaxed, on springs, and can lie a few per cent over those. Of two humps that mirror each other only one was climbed. ", "images_height_A": [4.56, 4.04, 3.55, 3.09, 2.6, 2.09, 1.61, 1.13, 0.67, 0.0, -0.68, -1.12, -1.61, -2.09, -2.6, -3.09, -3.55, -4.04, -4.56], "images_eV": [0.0, 0.21, 0.97, 2.66, 5.41, 9.0, 12.19, 13.21, 13.99, 14.36, 13.99, 13.2, 12.2, 9.01, 5.42, 2.66, 0.97, 0.21, 0.0], "saddles": [{"height_A": 0.0, "eV": 14.36}]}, "structures": {"about": "Cartesian positions in Å, from r²SCAN+rVV10, of the guest and then of 24 of the sheet's atoms about its way.", "cell": [[14.286, 8.248, 0.0], [-14.286, 8.248, 0.0], [0.0, 0.0, 17.0]], "empty": ["W 3.17 1.83 0.00", "S -3.17 3.67 1.56", "S -3.17 3.67 -1.56", "W 0.00 1.83 0.00", "S 1.59 0.92 1.56", "S 1.59 0.92 -1.56", "S 0.00 3.67 1.56", "S 0.00 3.67 -1.56", "S 3.17 3.67 1.56", "S 3.17 3.67 -1.56", "S -1.59 -4.58 1.56", "W 0.00 -3.67 0.00", "S 1.59 -4.58 1.56", "W -1.59 -0.92 0.00", "S 0.00 -1.83 1.56", "S 0.00 -1.83 -1.56", "W 1.59 -0.92 0.00", "S 3.17 -1.83 1.56", "S 3.17 -1.83 -1.56", "S -3.17 -1.83 1.56", "S -3.17 -1.83 -1.56", "W -3.17 1.83 0.00", "S -1.59 0.92 1.56", "S -1.59 0.92 -1.56"], "well_before_the_top": ["Ar -0.02 -0.05 4.82", "W 3.17 1.83 0.00", "S -3.17 3.67 1.56", "S -3.17 3.67 -1.56", "W 0.00 1.83 0.00", "S 1.59 0.92 1.56", "S 1.59 0.92 -1.56", "S 0.00 3.67 1.56", "S 0.00 3.67 -1.56", "S 3.17 3.67 1.56", "S 3.17 3.67 -1.56", "S -1.59 -4.58 1.56", "W 0.00 -3.67 0.00", "S 1.59 -4.58 1.56", "W -1.59 -0.92 0.00", "S 0.00 -1.83 1.56", "S 0.00 -1.83 -1.56", "W 1.59 -0.92 0.00", "S 3.17 -1.83 1.56", "S 3.17 -1.83 -1.56", "S -3.17 -1.83 1.56", "S -3.17 -1.83 -1.56", "W -3.17 1.83 0.00", "S -1.59 0.92 1.56", "S -1.59 0.92 -1.56"], "top_of_the_path": ["Ar 0.00 0.00 0.00", "W 3.25 1.88 0.00", "S -3.18 3.72 1.56", "S -3.18 3.72 -1.56", "W 0.00 2.24 0.00", "S 1.76 1.01 1.60", "S 1.76 1.01 -1.60", "S 0.00 3.88 1.64", "S 0.00 3.88 -1.64", "S 3.18 3.72 1.56", "S 3.18 3.72 -1.56", "S -1.63 -4.61 1.56", "W 0.00 -3.76 0.00", "S 1.63 -4.61 1.56", "W -1.94 -1.12 0.00", "S 0.00 -2.03 1.60", "S 0.00 -2.03 -1.60", "W 1.94 -1.12 0.00", "S 3.36 -1.94 1.64", "S 3.36 -1.94 -1.64", "S -3.36 -1.94 1.64", "S -3.36 -1.94 -1.64", "W -3.25 1.88 0.00", "S -1.76 1.01 1.60", "S -1.76 1.01 -1.60"]}, "run_times": ["r²SCAN+rVV10 relaxations of the perfect sheet's unit in VASP, at eight lattice constants (3 atoms): 508 s on 32 vCPUs (AMD EPYC).", "r²SCAN+rVV10 relaxation in VASP, with any trials of other spin states, 4 runs (81 to 82 atoms): 286 to 901 s each on 32 vCPUs (AMD EPYC, Intel Xeon).", "a search for resting places and paths, by the learned potential PET-MAD-S 1.6 (82 atoms): 405 s on 8 vCPUs (AMD EPYC).", "r²SCAN+rVV10 relaxation of one image across its path, in VASP, 20 runs (82 atoms): 261 to 2,506 s each on 16 vCPUs (AMD EPYC, Intel Xeon).", "r²SCAN+rVV10 search for a saddle in VASP, with the guest's vibrations and any trials of other spin states there (82 atoms): 2,458 s on 32 vCPUs (AMD EPYC).", "single points in VASP, with any trials of other spin states, by r²SCAN+rVV10, rev-vdW-DF2, RPBE+D3(0), 3 runs (81 to 82 atoms): 3,331 to 6,706 s each on 16 vCPUs (AMD EPYC, Intel Xeon).", "single points in VASP, with any trials of other spin states, by r²SCAN+rVV10, HSE06+D3(BJ), 3 runs (81 to 82 atoms): 1,791 to 3,922 s each on 32 vCPUs (AMD EPYC, Intel Xeon).", "single points in VASP, with any trials of other spin states, by r²SCAN+rVV10 (81 atoms): 4,258 s on 16 vCPUs (Intel Xeon).", "single points in VASP, with any trials of other spin states, by r²SCAN+rVV10, rev-vdW-DF2, RPBE+D3(0) (1 atoms): 261 s on 8 vCPUs (AMD EPYC).", "single points in VASP, with any trials of other spin states, by r²SCAN+rVV10, HSE06+D3(BJ) (1 atoms): 161 s on 8 vCPUs (AMD EPYC).", "single points in VASP, with any trials of other spin states, by r²SCAN+rVV10 (1 atoms): 88 s on 8 vCPUs (AMD EPYC)."]}